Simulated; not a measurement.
{"material": "amorphous Sb₄₇Ge₂₃Te₃₀", "nominal_atomic_percent": {"Ge": 23.0, "Sb": 47.0, "Te": 30.0}, "how_its_cells_were_made": "A learned potential (a NEP) cooled 6 melts of about 100 atoms (starting temperature 1200 K) at 0.7 K/ps, under 0.3 GPa, and another, PET-MAD, annealed them. VASP, in r²SCAN+rVV10 without spin, then relaxed each glass's atoms and volume at 0 K. The melts were cooled under a load, which was chosen to bring six trial glasses near their measured densities. So fast a quench leaves more disorder than a real glass has, and the composition may really crystallise or unmix.", "cell": "Number 5 of 6. One cell's values scatter about the glass's.", "atoms_in_the_cell": {"Ge": 23, "Sb": 46, "Te": 30}, "structure": {"method": "A learned potential's quench, last relaxed in r²SCAN+rVV10 by our DFT code.", "cubic_cell_side_angstrom": 14.645, "positions_angstrom": {"Ge": [[0.3, 14.44, 2.8], [11.75, 12.12, 7.1], [7.14, 9.75, 10.24], [9.53, 7.16, 5.62], [11.53, 5.01, 2.27], [2.25, 1.13, 3.83], [7.14, 8.66, 8.0], [3.21, 4.65, 8.99], [8.56, 13.07, 12.8], [4.94, 0.85, 6.3], [13.5, 0.69, 8.96], [7.1, 2.32, 12.87], [2.97, 7.66, 4.88], [8.1, 7.45, 3.53], [1.3, 9.43, 5.58], [4.71, 13.64, 8.05], [14.37, 13.86, 13.58], [8.06, 5.16, 9.54], [7.61, 8.09, 11.98], [5.27, 10.92, 11.28], [3.06, 4.31, 6.56], [8.93, 7.0, 8.07], [6.4, 13.06, 11.55]], "Sb": [[2.99, 3.53, 2.79], [13.98, 6.56, 6.52], [10.24, 7.79, 11.92], [5.7, 4.5, 6.13], [0.51, 3.62, 1.16], [5.83, 5.69, 14.51], [7.14, 13.96, 9.2], [1.44, 11.9, 12.82], [9.76, 7.01, 1.4], [0.62, 9.71, 14.5], [2.92, 10.98, 10.01], [10.06, 10.66, 3.08], [5.08, 7.29, 6.87], [12.87, 6.27, 12.63], [8.83, 11.59, 9.19], [4.01, 7.17, 9.57], [12.12, 8.5, 0.67], [10.92, 8.4, 9.19], [11.86, 1.31, 5.63], [6.95, 3.03, 8.3], [9.97, 4.39, 11.37], [2.8, 13.89, 10.0], [7.05, 8.38, 14.59], [10.44, 9.77, 5.83], [3.46, 12.7, 0.12], [1.37, 5.46, 4.65], [11.07, 1.11, 1.3], [8.62, 0.56, 14.34], [2.74, 8.34, 13.07], [13.58, 2.91, 7.35], [9.29, 2.65, 5.39], [13.18, 1.06, 11.89], [1.52, 12.15, 5.57], [12.97, 6.36, 9.59], [6.35, 1.41, 3.01], [7.29, 13.67, 1.7], [4.15, 8.31, 2.5], [0.7, 4.14, 9.75], [6.16, 5.99, 11.23], [12.88, 10.76, 2.36], [1.26, 2.05, 11.66], [7.75, 10.7, 6.35], [11.36, 10.22, 13.12], [4.85, 10.15, 13.79], [0.59, 13.39, 8.07], [9.65, 13.58, 3.41]], "Te": [[13.59, 2.15, 3.07], [12.22, 2.9, 13.98], [1.01, 4.8, 12.54], [4.19, 11.14, 7.34], [8.94, 11.09, 14.47], [2.28, 1.7, 6.48], [2.22, 10.65, 2.2], [4.61, 14.57, 12.64], [11.06, 0.02, 8.06], [9.07, 1.78, 11.0], [4.72, 2.22, 0.82], [8.5, 4.45, 13.96], [13.47, 11.45, 9.03], [12.34, 13.0, 0.38], [6.72, 9.74, 3.81], [11.32, 5.31, 4.98], [11.36, 4.16, 8.63], [4.68, 2.71, 10.0], [10.53, 12.85, 11.11], [4.35, 14.11, 4.04], [13.55, 8.79, 4.69], [13.97, 8.7, 11.7], [6.13, 5.76, 2.82], [14.13, 6.11, 2.16], [8.09, 14.6, 5.58], [1.06, 8.32, 7.98], [1.57, 0.51, 0.34], [9.09, 3.03, 2.57], [13.42, 12.83, 4.99], [2.91, 6.53, 0.56]]}}, "density": {"method": "The volume that VASP's r²SCAN+rVV10 gave after the learned potential's quench.", "known_error": "It was about 4% under the measured density in 32 chalcogenide glasses and films.", "g_per_cm3": 5.87}, "thermal_conductivity": {"method": "Calculated by the harmonic theory of Allen and Feldman, in r²SCAN+rVV10 without spin, by our plane-wave PAW DFT code. That relaxed the cell's atoms again at its volume, to 0.003 eV/Å, and found its force constants by perturbation theory, at 300 eV and Γ. They were interpolated to 4×4×4 wavevectors. The long-ranged forces of the Born charges are left out in this cell, where the filled and empty levels at that k-point, which may be a defect's, lie within 0.5 eV, and the levels there are smeared by 0.05 eV. A mode's diffusivity sums its couplings to the others by the heat flux, and we gave that sum's delta function a Gaussian's standard deviation of 0.32 meV, which is four spacings of the lower half of the modes. The modes have Bose–Einstein statistics, and the structure is frozen at every temperature. Anharmonicity, the long free paths of sound waves, any electrons' heat and a film's interfaces are left out.", "known_error": "It usually reads low, and it failed its check on changes. For about 35 chalcogenide glasses and films at room temperature, it gave a median of about 0.75 of the measured value, and 0.6 to 1.15 for eight in ten. Most bulk selenides read about 0.7, as did Ge₂Sb₂Te₅, the best-measured film, while one laboratory's films and two Te-rich glasses mostly read high. It followed the changes among bulk Ge–Ga–Se glasses, but among like tellurides it did worse than assuming none. Other temperatures are unchecked, and many such glasses soften or crystallise below 600 K.", "at_300_k_w_per_m_k": 0.166, "along_x_y_and_z_at_300_k_w_per_m_k": [0.17, 0.153, 0.175], "by_temperature_w_per_m_k": {"100 K": 0.155, "150 K": 0.161, "200 K": 0.164, "250 K": 0.165, "300 K": 0.166, "400 K": 0.166, "500 K": 0.167, "600 K": 0.167}}, "run_times": ["r²SCAN+rVV10 relaxation, perturbation theory and Allen–Feldman sums in our DFT code (99 atoms): 996 s on 16 vCPUs (AMD EPYC)."]}